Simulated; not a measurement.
{"formula": "C12H10Na2O6P2", "space_group": "C2/c", "property": "refractive index and optical absorption", "method": {"name": "r²SCAN+rVV10 by independent particles, moved to HSE06's gap, without excitons, local fields, phonons or spin–orbit coupling", "program": "dft", "known_error": "In our tests on 54 crystals with direct gaps over 1.2 eV, it missed the refractive index measured below the gap by 3% on average, while Abbe numbers were about a quarter too high, and absorption near the edge was often only half the measured."}, "notes": ["Local fields, which are strong in a molecule or a molecular ion, would lower the index most along its bonds, and can halve the birefringence, though they hardly changed a carbonate's.", "Coordinates of k are in the reciprocal axes of the conventional cell.", "The remaining notes are on the crystal's structure and ground state.", "The gap in r²SCAN+rVV10 is typically 20 to 30% too narrow, by our tests."], "values": {"refractive_index_at_long_wavelengths": 1.79, "electronic_permittivity": 3.22, "refractive_index_at_589_nm": 1.86, "refractive_index_at_589_nm_by_polarisation": {"along b": 1.65, "at 26° from c": 1.79, "at 36° from a": 2.11}, "birefringence_at_long_wavelengths": 0.37, "birefringence_at_589_nm": 0.466, "abbe_number": 15, "onset_of_direct_absorption_at_1_per_μm_eV": 4.04, "onset_above_band_gap_eV": 0.03, "onset_of_direct_absorption_at_10_per_μm_eV": 4.06, "direct_absorption_at_589_nm_per_μm": 0, "efficiency_of_an_ideal_solar_cell_0.5_μm_thick_by_direct_absorption_percent": 0.0}, "structure": {"cell": {"a": 27.723, "b": 7.393, "c": 6.343, "beta": 99.48}, "sites": [["Na", "4e", 0, 0.0436, 0.25], ["Na", "4e", 0, 0.606, 0.25], ["H", "8f", 0.0753, 0.3514, 0.1646], ["H", "8f", 0.1075, 0.1245, 0.9157], ["H", "8f", 0.1726, 0.3987, 0.4357], ["H", "8f", 0.186, 0.1122, 0.147], ["H", "8f", 0.2518, 0.3854, 0.6646], ["C", "8f", 0.1339, 0.2648, 0.66], ["C", "8f", 0.139, 0.1828, 0.8606], ["C", "8f", 0.1755, 0.3359, 0.5921], ["C", "8f", 0.1842, 0.1762, 0.9923], ["C", "8f", 0.2206, 0.3283, 0.7236], ["C", "8f", 0.226, 0.2511, 0.9285], ["P", "8f", 0.0746, 0.2942, 0.503], ["O", "8f", 0.0386, 0.166, 0.5779], ["O", "8f", 0.0594, 0.4915, 0.509], ["O", "8f", 0.0787, 0.2431, 0.2641]], "relaxed_in": "r²SCAN+rVV10", "starting_structure": "a measured one from the Crystallography Open Database"}, "ground_state": {"method": "r²SCAN+rVV10", "program": "dft", "energy_above_hull_meV_per_atom": 125, "magnetic_order": "none"}, "notes_on_the_results": {"notes": ["Every transition is moved up by 0.67 eV, which makes the least direct gap 4.03 eV, as in HSE06. That is also its band gap, to within 0.02 eV.", "The transition across r²SCAN+rVV10's least direct gap, at a point near k = (0.59, 0, 0.29), is forbidden or nearly so: its Kane energy 2|p|²/m is under 0.01 eV. The first transition at that point whose mean Kane energy is 1 eV or more lies 0.09 eV higher. But absorption is strong just above that gap, so the transition across the least direct gap doesn't describe the edge.", "The polarisations' onsets lie close together: their spread, from where one reaches 1 per μm to where all do, is 0.06 eV.", "Up to 11 eV, the mean ε₂, smoothed, has peaks of 7.6 at 4.2 eV, 1.7 at 4.9 eV, 4.6 at 5.7 eV and 2.5 at 6.6 eV.", "The onsets share the error of HSE06's gap. In our tests on crystals other than halides to which it gave 4 to 6 eV, HSE06 missed 14 measured band gaps by 0.4 eV on average, nearly always too narrow, and 28 edges of absorption by as much, either way."]}, "run_times": {"this_property": ["HSE06 single point with band energies (64 atoms, 9 k-points, bands at 3 k-points): 5.5 min on 16 vCPUs (Intel Xeon).", "r²SCAN+rVV10 single point with independent-particle optics, 2 runs (64 atoms, 25 k-points): 28 s (1 k-point for the optics, 90 empty bands) and 13 min (155 empty bands) on 16 vCPUs.", "Together these used 5.1 vCPU-hours."]}}